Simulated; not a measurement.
{"film": "amorphous In–Ga–Zn oxide (In:Ga:Zn = 10:1:1)", "defect": "an oxygen vacancy", "series": "Oxygen vacancies in amorphous In–Ga–Zn oxide (In:Ga:Zn = 10:1:1), from site to site", "method": "Plane-wave PAW DFT in our DFT code, at the one k-point (¼, ¼, ¼) and at the film's own fixed lattice. r²SCAN found the structures, with the middle of a smooth cutoff at 330 eV in the searches and then at 540 eV. HSE06, DD-PBE0 and HISS are single points at those structures, at 510 eV. DD-PBE0 has 1/ε∞ = 0.25 of exact exchange, by the film's calculated ε∞, and HISS is a double range-separated hybrid. An even number of electrons was relaxed without spin, and then tested for a lower magnetic state in r²SCAN, but in the hybrids only at saddles with a narrow gap. \"HSE06, relaxed\" is no single point, but has each structure converged again in HSE06. At each charge DFT relaxed starting structures about the site, and for a full shell that stayed there a learned potential proposed more. The lowest form at the site was taken, which needn't be the lowest in the cell. Where hops were searched, it then settled, step by step, into any lower minimum that it reaches with its electrons kept, either over less than 0.2 eV or, if that minimum is no hop away, by a way no higher than its lowest hop. Values are for the settled form unless they say otherwise. A vacancy lies at that O site of the perfect film which is left over when all O are matched to those by the least movement, so it can move while trapped electrons stay on some of the same metals. An ionised one often settles at another site, and its main level then includes that move. Annealing, which wasn't done, would let an ionised one find lower sites and the glass close up further about it, and so raise its levels. A formation energy has the Fermi level at the conduction edge, counts O from ½O₂ and H from ½H₂ at rest, and has Kumagai and Oba's correction for a charge's images. A level (q/q′) is the Fermi level at which those charges tie. Levels are counted from the same method's conduction edge in the perfect cell, with its atoms at rest, so a negative one is in the gap and a positive one in the band. That edge is at Γ, from a 2×2×2 mesh. Electrons that spread over more than a quarter of the atoms are the band's, and give no value. Atoms' shares and charges, lengths and harmonic wavenumbers are r²SCAN's. A free energy adds the ideal gas and three modes for each atom that comes or goes, and no other change in the film's vibrations or edges. To see whether the glass itself had relaxed, each full shell's form was undone, with any missing O put back in the best of up to 25 holes. A form one hop away wasn't, and may include such a gain. It's the end of one of the lowest few hops, and others may end lower. In, Ga and Zn count as bonded to O within 2.65, 2.35 and 2.5 Å, and to H within 2.45, 2.2 and 2.25. A bond to O is broken or made if it passes that by 0.15 Å on both sides. Coordinates are in Å from the O, the vacant site, the H or the middle of two H.", "film's_making": "The film is modelled by 7 cubic, periodic and stoichiometric cells of 177 atoms, with no surface and no hydrogen of their own. A learned potential cooled each from a melt, at 30 K/ps from 1,900 to 700 K, at no pressure. Most compositions were cooled more slowly, but those like this one then tend to crystallise. 1 more of this film's cells was dropped for beginning to crystallise. r²SCAN relaxed the cells to zero pressure, though a cube keeps a shear stress of about 1 GPa, and aged them: it put a vacancy (neutral, and +2) or a proton at each O, or a hydride beside each metal atom, relaxed, undid that and relaxed again, and kept any form that was over 0.04 eV lower with no O–O or metal–metal bond. A wider search can still find lower ones. A sputtered or ALD film isn't made so, and its structure may differ.", "known_errors": "At 34 sites r²SCAN's search was repeated with twice the effort and another seed. Of their 60 forms, 49 kept their energy within 0.05 eV. Seven came out lower, by up to 0.4 eV (about 30% of r²SCAN's gap), and four higher, by up to 0.75. Forms in five compositions were relaxed again in cells eight times as large, in r²SCAN at the lower cutoff and with no new search. Some bare vacancies then gave their electrons to the band, and fell by 0.4 to 1.5 eV (30% of r²SCAN's gap or more), so the small cell can hold forms that a film wouldn't. They were all three neutral ones whose filled level lay within 0.3 eV of the conduction edge, three of 13 from there to 0.7, and seven of nine at +1 within 0.6, but none of 13 deeper forms. With electrons kept at the defect, 39 levels moved by 0.05 eV (root mean square; 4% of that gap), and 81 formation energies by 0.06, but 20 others, in which more than five atoms move over 0.5 Å, by 0.18 (15%). At the same structures, 16 r²SCAN levels differed in VASP by 0.04 eV, and 40 formation energies by 0.07 (root mean squares; 3 and 5% of the gap). From each method's conduction edge, 29 levels lay on average 0.57 eV higher in r²SCAN than in the RPA with G₀W₀'s edge, and 0.40 higher in HSE06 (19 and 14% of G₀W₀'s gap). DD-PBE0's and HISS's differed from the RPA's by 2 and 5% of it (root mean squares), though their gaps are 17% wider. Where the ionised vacancy barely stays at its site, how far it settles depends on the search. ", "lab_check": "We found no measured thermodynamic level or formation energy of this defect in an amorphous film, so those and their trends with composition are unchecked. In crystalline ZnO, each method makes the vacancy deep, with no stable +1 charge, as is observed. Its filled level's depth there was 32% (1.0 eV) less than its absorption peak's energy in HSE06, which misses our bar of 0.8 eV, and 9 to 11% less in DD-PBE0 and HISS. With no bar set, 53 neutral vacancies' filled levels in amorphous InGaZnO₄ were compared with the mean optical depths of states in two sorts of transistor, which were put down to vacancies only by comparison with DFT. On average HSE06's were 17 and 31% too shallow, DD-PBE0's 36 and 13% too deep, and HISS's within 15%. HSE06's gap of amorphous InGaZnO₄ is 21% under measured ones, and DD-PBE0's and HISS's are 8 to 9% over.", "cell": {"atoms": "In60 Ga6 Zn6 O105", "side_Å": 13.43, "film's_density_g/cm³": 6.57}, "site": "cell 7, site 128 (In2Ga), an O that was chosen at random, apart from its cell's others", "that_O_in_the_perfect_film": {"its_metals_(and_how_many_O_each_has)": "Ga at 1.84 Å (4 O), In at 2.13 Å (6 O), In at 2.17 Å (5 O)", "Bader_charge_e": -1.31, "electron's_potential_energy_over_the_mean_at_O_eV": -0.36}, "cell's_gap_eV": {"r²SCAN": 1.16}, "calculated_static_permittivity_in_the_correction": 14.6, "charges": [{"charge": "+2", "starting_structures": "28, of which 9 went to another place or bonding", "has_settled_at_another_O_site": {"Bader_charge_e": -1.29, "electron's_potential_energy_over_the_mean_at_O_eV": 0.14}, "from_the_chosen_site_Å": 4.48, "film's_change": {"furthest_move": "O by 3.24 Å", "move_over_0.5_Å": "6 O and 1 In", "bonds_broken": "7 In–O, 1 Ga–O and 1 Zn–O", "bonds_made": "4 In–O, 1 Ga–O and 1 Zn–O"}, "formation_energy_eV": {"r²SCAN": 1.84}, "of_which_the_images'_correction_in_r²SCAN_eV": 0.28, "a_lower_form_one_hop_away": {"hop": "the vacancy moves", "barrier_in_r²SCAN_eV": 0.21, "formation_energy_eV": {"r²SCAN": 1.35}}}, {"charge": "+1", "starting_structures": "6, of which 3 gave electrons to the conduction band", "trapped_electrons": {"of_the_highest_filled_level": "Ga with 3 O has 34% (and gains 0.52 e), In with 5 O has 10% (and gains 0.18 e)"}, "film's_change": {"furthest_move": "O by 1.06 Å", "move_over_0.5_Å": "7 O, 1 Ga and 4 In", "bonds_broken": "2 In–O and 1 Ga–O", "bonds_made": "7 In–O"}, "trapped_electrons'_Kohn–Sham_level_eV": {"r²SCAN": -0.75}, "formation_energy_eV": {"r²SCAN": 4.52}, "of_which_the_images'_correction_in_r²SCAN_eV": 0.11}, {"charge": "0", "starting_structures": "28", "trapped_electrons": {"of_the_highest_filled_level": "Ga with 3 O has 17% (and gains 0.62 e), In with 4 O has 15% (and gains 0.61 e)", "closest_of_those_metals": "Ga–In at 2.78 Å, against 3.31 in the perfect film"}, "film's_change": {"furthest_move": "O by 1.06 Å", "move_over_0.5_Å": "6 O, 1 Ga and 4 In", "bonds_broken": "3 In–O and 1 Ga–O", "bonds_made": "6 In–O"}, "atoms_within_3.5_Å_xyz": "In -0.55 0.63 1.44; Ga 1.10 1.25 -0.71; In -0.47 -2.42 -0.85; O 0.17 2.32 -1.93; O 1.47 -2.37 -1.31; O -1.39 -2.61 0.95; O -0.94 2.86 0.91; O 2.10 0.63 -2.27; O 1.88 2.63 0.25; O -0.99 -0.77 3.01; O -2.74 0.76 1.61; O -1.94 -1.69 -2.11; O 0.87 1.68 2.87", "trapped_electrons'_Kohn–Sham_level_eV": {"r²SCAN": -1.08}, "formation_energy_eV": {"r²SCAN": 3.95}, "a_lower_form_one_hop_away": {"hop": "the vacancy moves", "barrier_in_r²SCAN_eV": 1.24, "formation_energy_eV": {"r²SCAN": 3.79}}}], "level_(+2/0)_from_the_conduction_edge_eV": {"r²SCAN": 1.06}, "that_level_with_the_lower_forms_one_hop_away_eV": {"r²SCAN": 1.22}, "stable_charge_at_the_conduction_edge,_before_any_hop": {"r²SCAN": "+2"}, "those_methods_agree_on_it": true, "levels_with_every_charge_at_the_chosen_site_eV": {"(+2/0)": {"r²SCAN": 0.21}, "(+2/+1)": {"r²SCAN": 1.0}, "(+1/0)": {"r²SCAN": -0.57}}, "correlation_energy_U_there,_the_second_electron's_level_less_the_first's_eV": {"r²SCAN": -1.57}, "notes": ["HSE06's relaxation of the perfect film moved an atom by 0.6 Å, so its formation energies may include a change of the film's own."], "note_on_the_runs": "A run of rough relaxations has up to four, with the time of all and the steps of the longest.", "run_times": ["rough r²SCAN relaxations of a search, in our DFT code, 23 runs (176 to 177 atoms): 57 to 571 s each on 8 vCPUs (AMD EPYC).", "relaxations with a learned potential, and not DFT, 2 runs (176 atoms): 7 to 12 s each on one shared H100.", "rough r²SCAN relaxations of a search, in our DFT code, 27 runs (176 to 177 atoms): 123 to 3,109 s each on 4 vCPUs (AMD EPYC, Intel Xeon).", "r²SCAN relaxation and single point, in our DFT code, 4 runs (176 atoms): 299 to 949 s each on 8 vCPUs (AMD EPYC, Intel Xeon).", "single points in HSE06, DD-PBE0, HISS, with the search for lower states, in our DFT code, 4 runs (176 atoms): 43 to 116 s each on one H100.", "HSE06 relaxation and single point, in our DFT code, 4 runs (176 atoms): 25 to 68 s each on one H100.", "the molecule O₂ in each method, in our DFT code (2 atoms): 82 s on one H200.", "r²SCAN force constants by finite differences, in our DFT code (177 atoms): 258 s on 8 vCPUs (AMD EPYC).", "rough r²SCAN relaxations of a search, in our DFT code (177 atoms): 9 s on one H200.", "r²SCAN relaxation and single point, in our DFT code (177 atoms): 16 s on one H200.", "single points in HSE06, DD-PBE0, HISS, with the search for lower states, in our DFT code (177 atoms): 48 s on one H200.", "HSE06 relaxation and single point, in our DFT code (177 atoms): 28 s on one H200.", "single points in r²SCAN, HSE06, DD-PBE0, HISS, with the search for lower states, in our DFT code (177 atoms): 148 s on one H200.", "single points in HSE06, with the search for lower states, in our DFT code (177 atoms): 44 s on one H200."]}